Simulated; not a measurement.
{"formula": "NdIr2Si2", "space_group": "P4/nmm", "property": "relaxed structure and formation energy", "method": {"name": "r²SCAN", "program": "our DFT code", "known_error": "On compounds of trivalent lanthanides with 4f in the core in our tests, it missed measured volumes by 1.5% and five formation enthalpies by 0.1 eV per atom on average. Its competing phases and elements may have used any of our builds. Put on one zero, their energies agreed within 0.13 meV per atom in nine of ten, but about one magnetic run in fifty ended in another state."}, "notes": ["A learned potential took the relaxation's first steps, and DFT finished it. No distortion of lower symmetry was looked for, except any that an order of spins or orbitals brings, so the crystal may be unstable against one.", "The values with spin–orbit coupling rest on a further run, with no atom moved. All the others leave it out. The coupling's change in the states at the Fermi level is from a coarse mesh of k-points, which in our tests left it up to 0.06 per eV per atom off.", "The hull is built from a list of measured and predicted phases of these elements, in the same method. Most of those were relaxed by a learned potential and then loosely by DFT, which in a few left the potential's cell as it was.", "The states at the Fermi level are averaged over about 0.1 eV.", "A label such as Ir1 counts that element's sites, in the structure's order.", "The formation energy is relative to double hcp Nd, fcc Ir and diamond Si.", "A real form can lie above another if it is made at high pressure or temperature. DFT can also misrank two forms, as r²SCAN puts rutile above anatase, and hcp Co above bcc.", "Nd is calculated as trivalent, with its 4f electrons held in the core, so their moment and levels are left out. Its PAW file is pslibrary's, regenerated with an added f projector that was set by agreement with VASP.", "Holding 4f in the core leaves false steps in formation energy from one lanthanide to the next. The energy above the hull mostly cancels these steps. A frozen 4f shell overstates the lanthanides' contraction.", "Its values with spin–orbit coupling are our DFT code's without it, plus the changes that VASP finds in r²SCAN, since our DFT code can't add it with our PAW files that hold 4f electrons in the core."], "values": {"formation_energy_eV_per_atom": -1.118, "energy_above_hull_meV_per_atom": 26, "band_gap_eV": 0.0, "states_at_fermi_level_per_eV_per_atom": 0.48, "unenhanced_sommerfeld_coefficient_mJ_per_K2_per_mol_of_atoms": 1.13, "density_g_per_cm3": 11.32, "volume_Å3_per_atom": 17.16, "magnetic_order_without_4f_moments": "none", "formation_energy_with_spin_orbit_eV_per_atom": -1.114, "band_gap_with_spin_orbit_eV": 0.0, "states_at_fermi_level_with_spin_orbit_per_eV_per_atom": 0.45, "dimensions_of_bonding": 3, "is_polar": false, "nearest_neighbours_Å": {"Ir–Si": 2.41, "Nd–Ir": 3.17}, "neighbours": {"Nd": "8 Ir (4 at 3.17 and 4 at 3.27 Å) and 8 Si (4 at 3.19 and 4 at 3.20 Å) [1 more Si at 3.79 Å]", "Ir1": "4 Si at 2.44 Å, 4 Ir at 2.95 Å and 4 Nd at 3.27 Å", "Ir2": "5 Si (1 at 2.41 and 4 at 2.43 Å) and 4 Nd at 3.17 Å", "Si1": "4 Ir at 2.43 Å, 4 Si at 2.95 Å and 4 Nd at 3.19 Å", "Si2": "5 Ir (1 at 2.41 and 4 at 2.44 Å) and 4 Nd at 3.20 Å [1 more Nd at 3.79 Å]"}, "lowest_mixture_of_other_formulas": [{"formula": "NdIr3Si2", "space_group": "Imma", "share_of_atoms": 0.436, "formation_energy_eV_per_atom": -1.029, "structure_is_from": "the Materials Project"}, {"formula": "Nd2Ir3Si5", "space_group": "Ibam", "share_of_atoms": 0.364, "formation_energy_eV_per_atom": -1.031, "structure_is_by_analogy": true}, {"formula": "Nd3Ir4Si4", "space_group": "Immm", "share_of_atoms": 0.2, "formation_energy_eV_per_atom": -1.086, "structure_is_from": "OQMD"}], "energy_above_that_mixture_meV_per_atom": -77}, "structure": {"origin_choice": 2, "cell": {"a": 4.169, "c": 9.868}, "sites": [["Nd", "2c", 0.25, 0.25, 0.2554], ["Ir", "2a", 0.75, 0.25, 0], ["Ir", "2c", 0.25, 0.25, 0.6266], ["Si", "2b", 0.75, 0.25, 0.5], ["Si", "2c", 0.25, 0.25, 0.8711]], "relaxed_in": "r²SCAN", "before_relaxation": {"source": "a calculated one from the Materials Project", "space_group": "P4/nmm", "origin_choice": 2, "cell": {"a": 4.136, "c": 9.803}, "sites": [["Nd", "2c", 0.25, 0.25, 0.2547], ["Ir", "2a", 0.75, 0.25, 0], ["Ir", "2c", 0.25, 0.25, 0.6264], ["Si", "2b", 0.75, 0.25, 0.5], ["Si", "2c", 0.25, 0.25, 0.8708]]}}, "notes_on_the_results": {"notes": ["The crystal lies 26 meV per atom above another structure of this formula, one from the Materials Project in space group I4/mmm. That structure has a formation energy of −1.144 eV per atom and 17.0 Å³ per atom, and is listed with 5 atoms in its primitive cell. On its own mesh of k-points, that structure's gap is zero in r²SCAN.", "The relaxed crystal is itself among the listed phases, one from the Materials Project, and the Materials Project or the COD lists a sample in its space group.", "No lower state came from starting with parallel or opposed spins."]}, "run_times": {"relaxation_and_ground_state": ["The learned potential PET-OMat, first guess at the structure, which DFT may not use (10 atoms): 10 s on 4 vCPUs (AMD EPYC).", "Our DFT code, r²SCAN single point, 10 runs: from 7 s (10 atoms, 216 k-points, light settings) to 26 s (20 atoms, 98 k-points, spin-polarised, light settings) on 4 vCPUs (AMD EPYC), summing to 2.6 min.", "Our DFT code, r²SCAN single point, 2 runs (20 atoms, 108 k-points, spin-polarised, light settings): 14 to 16 s each on 16 vCPUs (AMD EPYC).", "Our DFT code, r²SCAN relaxation, 2 runs (10 atoms, 5 steps): 11 s (256 k-points) and 13 s (576 k-points) on 16 vCPUs (AMD EPYC).", "Our DFT code, r²SCAN single point with band energies (10 atoms, 256 k-points, bands at 144 k-points): 10 s on 16 vCPUs (AMD EPYC)."]}}